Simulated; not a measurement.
{"formula": "Mg2Co3O8", "space_group": "P6_3mc", "property": "spontaneous polarisation and its reversal", "method": {"name": "r²SCAN+U (U = 2.3 eV on Co), with a search for a non-polar structure from which the Berry phase could be followed, at 0 K", "program": "The DFT code, with our own scripts for that search", "known_error": "The error of these figures isn't known, since our tests against measurement counted no such run."}, "notes": ["References were sought only in the crystal's primitive cell. An antipolar order that needs a larger cell wasn't tried, and could lie far lower, even below the crystal.", "The remaining notes are on the crystal's structure and ground state.", "In our tests on oxides, the gap in r²SCAN with a U missed measured ones by 0.5 eV on average, and was about as often too wide as too narrow.", "r²SCAN+U can choose the wrong magnetic order, or give one to a crystal that really has none."], "caution": "Some of these results are doubtful; see the notes after them.", "values": {"spontaneous_polarisation_μC_per_cm2": null, "switching_barrier_upper_bound_meV_per_atom": null, "polar_well_depth_upper_bound_meV_per_atom": null, "ideal_switching_field_upper_bound_MV_per_cm": null}, "structure": {"cell": {"a": 5.648, "c": 9.236}, "sites": [["Mg", "2b", "1/3", "2/3", 0], ["Mg", "2b", "1/3", "2/3", 0.4033], ["Co", "6c", 0.1641, 0.8359, 0.6802], ["O", "2a", 0, 0, 0.0733], ["O", "2b", "1/3", "2/3", 0.788], ["O", "6c", 0.1575, 0.8425, 0.2788], ["O", "6c", 0.4813, 0.5187, 0.5655]], "relaxed_in": "r²SCAN+U (U = 2.3 eV on Co)", "starting_structure": "a calculated one from the Alexandria database"}, "ground_state": {"method": "r²SCAN+U", "program": "dft", "energy_above_hull_meV_per_atom": 79, "magnetic_order": "ferromagnetic", "kind_of_order_is_decided_in_this_method": false}, "notes_on_the_results": {"notes": ["No polarisation or barrier is given. The reference is a non-polar structure halfway to the reversed crystal, but it came out with no gap, or one under 0.15 eV, which in a magnet may be a failing of the calculation. Each atom is taken straight to a nearby place of its kind in the reversed copy, so routes on which a group turns far, and most on which layers slide, aren't tried.", "Relaxed with its symmetry held, the reference has space group P6_3/mmc, and came out 687 meV per atom above the crystal.", "With its own axes and origin, it has a = 6.269 Å and c = 8.674 Å, with Mg at 4f (1/3, 2/3, 0.5857), Co at 6h (0.1592, 0.3184, 0.25), O at 2a (0, 0, 0), O at 2c (1/3, 2/3, 0.25), O at 6g (0.5, 0, 0) and O at 6h (0.8208, 0.6416, 0.25).", "The reference lies so high that it says little of how firmly the crystal is polar, and no depth is given for the polar well.", "With a U this crystal's electrons have several states, which weren't searched again in the reference. That could therefore lie lower, so its energy, the well's depth and the field aren't given as values. Where a reference slides back into the crystal, it is relaxed again from a symmetric filling of the orbitals, which can leave it tens of meV per atom too high.", "The remaining notes are on the crystal's structure and ground state.", "The magnetic order is undecided, since the lowest states are too close to rank with confidence.", "The gap depends on the order: in r²SCAN+U and on the same k-points, another state, with opposed spins and no net moment, has a gap that is 0.23 eV wider."]}, "run_times": {"this_property": ["r²SCAN+U relaxation, 3 runs (26 atoms, spin-polarised): from 34 s (48 k-points, 10 steps) to 59 s (384 k-points, 7 steps) on 16 vCPUs (AMD EPYC), summing to 2.1 min."]}}